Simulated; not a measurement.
{"formula": "Sc4Ni2Pt", "space_group": "R-3m", "property": "relaxed structure and formation energy", "method": {"name": "r²SCAN", "program": "dft", "known_error": "On alloys and other crystals with few anions or none in our tests, it missed measured formation enthalpies by 0.05 eV per atom and volumes by 1.5% on average. Its competing phases and elements may have used any of our builds. Put on one zero, their energies agreed within 0.13 meV per atom in nine of ten, but about one magnetic run in fifty ended in another state."}, "notes": ["A learned potential took the relaxation's first steps, and DFT finished it. No distortion of lower symmetry was looked for, except any that an order of spins or orbitals brings, so the crystal may be unstable against one.", "The values with spin–orbit coupling rest on a further run, with no atom moved. All the others leave it out.", "The hull is built from a list of measured and predicted phases of these elements, in the same method. Most of those were relaxed by a learned potential and then loosely by DFT, which in a few left the potential's cell as it was.", "In our tests the cohesive energies of 22 transition metals missed by 0.4 eV per atom on average, and a compound carries its elements' errors in proportion.", "The states at the Fermi level are averaged over about 0.1 eV.", "A label such as Sc1 counts that element's sites, in the structure's order.", "The formation energy is relative to hcp Sc (ferromagnetic in r²SCAN, unlike the real metal; the moments lower that metal by about 40 meV per Sc atom), ferromagnetic fcc Ni and fcc Pt.", "Our list of phases has no other structure of this formula, so none was compared."], "caution": "Some of these results are doubtful; see the notes after them.", "values": {"formation_energy_eV_per_atom": -0.633, "energy_above_hull_meV_per_atom": 82, "cohesive_energy_eV_per_atom": 5.08, "band_gap_eV": 0.0, "states_at_fermi_level_per_eV_per_atom": 0.63, "unenhanced_sommerfeld_coefficient_mJ_per_K2_per_mol_of_atoms": 1.5, "density_g_per_cm3": 6.5, "volume_Å3_per_atom": 17.97, "magnetic_order": "none", "list_of_orders": [{"order": "parallel spins", "energy_meV_per_magnetic_atom": -2.2}, {"order": "no moments", "energy_meV_per_magnetic_atom": 0}], "formation_energy_with_spin_orbit_eV_per_atom": -0.631, "band_gap_with_spin_orbit_eV": 0.0, "states_at_fermi_level_with_spin_orbit_per_eV_per_atom": 0.62, "dimensions_of_bonding": 3, "is_polar": false, "nearest_neighbours_Å": {"Sc–Ni": 2.68, "Sc–Pt": 2.79}, "neighbours": {"Sc1": "4 Ni (1 at 2.72 and 3 at 2.80 Å), 1 Pt at 2.79 Å and 6 Sc (3 at 3.07 and 3 at 3.13 Å)", "Sc2": "4 Ni (3 at 2.68 and 1 at 2.74 Å), 3 Pt at 2.79 Å and 6 Sc (3 at 3.13 and 3 at 3.30 Å)", "Ni": "8 Sc at 2.68 to 2.80 Å and 3 Pt at 3.11 Å", "Pt": "8 Sc at 2.79 Å and 6 Ni at 3.11 Å"}, "lowest_mixture_of_other_formulas": [{"formula": "ScNi", "space_group": "Pm-3m", "share_of_atoms": 0.571, "formation_energy_eV_per_atom": -0.466, "structure_is_from": "the Materials Project"}, {"formula": "Sc2Pt", "space_group": "Pnma", "share_of_atoms": 0.429, "formation_energy_eV_per_atom": -1.047, "structure_is_from": "the Materials Project"}], "energy_above_that_mixture_meV_per_atom": 82}, "structure": {"cell": {"a": 4.486, "c": 21.662}, "sites": [["Sc", "6c", 0, 0, 0.1288], ["Sc", "6c", 0, 0, 0.3807], ["Ni", "6c", 0, 0, 0.2542], ["Pt", "3a", 0, 0, 0]], "relaxed_in": "r²SCAN", "before_relaxation": {"source": "a calculated one from the Alexandria database", "space_group": "R-3m", "cell": {"a": 4.516, "c": 21.832}, "sites": [["Sc", "6c", 0, 0, 0.1287], ["Sc", "6c", 0, 0, 0.3804], ["Ni", "6c", 0, 0, 0.2536], ["Pt", "3a", 0, 0, 0]]}}, "notes_on_the_results": {"notes": ["This is the lowest state found from eight collinear starts. The list's distances and energies, per Ni, are from rougher runs with fewer k-points, on the structure relaxed from parallel spins. With the two compared states relaxed and with the full k-points, the lowest of them loses its moments."]}, "run_times": {"relaxation_and_ground_state": ["The learned potential PET-OMat, first guess at the structure, which DFT may not use (7 atoms): 8 s on 4 vCPUs (Intel Xeon).", "r²SCAN single point, 13 runs: from 5 s (7 atoms, 256 k-points, light settings) to 96 s (7 atoms, 864 k-points, spin-polarised) on 4 vCPUs (Intel Xeon), summing to 8.8 min.", "r²SCAN single point, 2 runs (14 atoms, 128 k-points, spin-polarised, light settings): 21 to 42 s each on 16 vCPUs (Intel Xeon).", "r²SCAN relaxation (7 atoms, 338 k-points, 5 steps): 14 s on 4 vCPUs (Intel Xeon).", "r²SCAN single point with band energies (7 atoms, 392 k-points, bands at 180 k-points): 32 s on 4 vCPUs (Intel Xeon).", "r²SCAN single point with density of states (7 atoms, 196 k-points, 1,568-point k-mesh for the density of states): 22 s on 4 vCPUs (Intel Xeon).", "r²SCAN+SOC single point with density of states (7 atoms, 196 k-points, 1,568-point k-mesh for the density of states): 15 s on 16 vCPUs (AMD EPYC).", "Together these used 61 vCPU-minutes."]}}